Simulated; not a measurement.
{"material": "YAu on GaAs(110)", "family": "metallic compounds on III–V and II–VI semiconductors", "design": {"semiconductor": "GaAs", "face": "(110)", "contact": "YAu"}, "name": "YAu on GaAs(110)", "semiconductor": "GaAs", "semiconductor_face": "(110)", "contact": "YAu", "contact_structure": "relaxed from COD 1510318", "contact_space_group": "Pm-3m", "spin": "none, so any magnetic order is left out", "terminating_element": null, "segregated_element": null, "method": "Periodic cells of alternating semiconductor and contact, each with two interfaces and its own orientation of the contact, which takes the strain. The learned potential PET-MAD chose each cell's endings and arrangement. Our DFT code then relaxed all but the semiconductor's middle in r²SCAN (PAW, 480 eV). A barrier joins r²SCAN's Fermi level to the bulk's HSE06 band edges through the electrostatic potential in that middle, with spin–orbit coupling in the valence edge. It and the interface energy are means of the cell's two interfaces. The interface energy is against the bulk semiconductor and the strained contact, whose strain energy is the learned potential's, at the chemical potentials given, which are in the middle of any range that is left free, and against the pure element for any added atoms. That with no reservoir has each cell at the potentials that favour it least, of those that the two crystals allow. A relaxation has settled once its forces are under 0.12 eV/Å and the next step promises under 0.03 eV, or once they are under 0.35 eV/Å and two steps have gained under 0.03 eV.", "check_against_measurements": {"summary": "This method failed its comparison with measurements on such contacts. Against 47 published barriers of cleanly laid contacts on III–V crystals, nearly all pure metals and two on an antimony-covered face, it was 0.30 eV off (root mean square), and 0.19 eV too low on average. The difference between two contacts on one crystal was 0.22 eV off, which is worse than the 0.17 eV of predicting none, though the difference between two semiconductors under one metal did beat that. These compounds, the ordered alloys and interface energies are unchecked. So these values are this method's, and aren't known to be a real contact's.", "properties": {}}, "notes": ["arsenic's chemical potential is against its layers as r²SCAN relaxed them, which lie much further apart than in grey arsenic", "every interface is clean and at 0 K; the search lets the outer 3 to 4 Å of each crystal mix, which for a reactive metal can take up most or all of the contact, as that may be only 11 Å thick", "the search is short and can miss the lowest arrangement, and the barriers have no image lowering or band bending", "the k-mesh is shifted to leave out the zone's centre, so states at a band's very edge aren't sampled; a negative barrier means that the Fermi level lies in the band, and its size is rough", "VASP supplied the band edges' small steps from the k-mesh to the true extrema, and the spin–orbit shift"], "caution": "Some of these results are doubtful; see the notes after them.", "electron_barrier_eV": 0.26, "hole_barrier_eV": 0.97, "hse06_band_gap_eV": 1.23, "interface_energy_J_per_m2": -0.32, "interface_energy_with_no_reservoir_J_per_m2": 0.3, "values_are": "means over the cells", "cells_without_a_result": 0, "barrier_standard_error_eV": 0.21, "barrier_standard_error_is": "from the difference between a cell's two interfaces", "chemical_potentials_against_the_elements_eV": {"Ga": -0.45, "As": -0.45, "Y": -0.94, "Au": -0.94}, "cells": [{"contact_face": "(210)", "contact_strains_percent": [5.5, 0.1], "area_angstrom2": 90.9, "formula": "As56Au21Ga50Y26", "electron_barrier_eV": 0.34, "hole_barrier_eV": 0.88, "interface_energy_J_per_m2": -0.29, "rough_electron_barriers_at_the_semiconductors_upper_and_lower_faces_from_the_field_in_its_middle_eV": [0.26, 0.43], "depth_of_the_deepest_atom_whose_bonding_differs_from_the_bulks_angstrom": 4.1, "k_mesh": [4, 2, 1], "largest_force_eV_per_angstrom": 0.088, "relaxation_settled": true, "thickest_mixed_layer_angstrom": 3.4, "contact_atoms": 47, "contact_atoms_over_3.6_angstrom_from_the_semiconductors": 16, "structure_from_the_learned_potential": {"lattice_angstrom": [[8.019, 0.0, 0.0], [0.0, 11.341, 0.0], [3.103, 1.752, 38.864]], "species": ["Au", "Y", "Y", "Au", "Au", "Au", "Y", "Y", "Au", "Y", "As", "Au", "As", "Y", "Y", "Y", "As", "As", "Ga", "Y", "Y", "As", "As", "As", "Ga", "Ga", "Ga", "Ga", "Ga", "Ga", "As", "Ga", "Ga", "As", "As", "As", "Ga", "As", "Ga", "As", "Ga", "As", "Ga", "As", "Ga", "As", "Ga", "As", "Ga", "As", "Ga", "As", "Ga", "As", "Ga", "As", "Ga", "As", "Ga", "As", "Ga", "As", "Ga", "As", "Ga", "As", "Ga", "As", "Ga", "As", "Ga", "As", "Ga", "As", "Ga", "As", "Ga", "As", "Ga", "As", "Ga", "As", "Ga", "As", "Ga", "As", "Ga", "As", "Ga", "As", "Ga", "As", "As", "As", "As", "As", "Ga", "Ga", "Ga", "Ga", "Ga", "Ga", "Ga", "As", "Ga", "As", "As", "As", "As", "Ga", "Ga", "As", "As", "Ga", "Ga", "As", "Y", "As", "As", "Ga", "As", "As", "Y", "Y", "Y", "Y", "As", "Y", "Y", "Au", "Au", "Au", "Au", "Au", "Au", "Y", "Y", "Y", "Au", "Au", "Au", "Y", "Y", "Y", "Au", "Au", "Au", "Y", "Y", "Y", "Au", "Au", "Au"], "cartesian_positions_angstrom": [[0.136, 9.088, -16.227], [0.653, 0.924, -15.757], [0.463, 6.146, -15.757], [2.409, 3.978, -15.378], [3.252, 6.9, -14.998], [3.541, 11.131, -14.697], [5.334, 4.821, -14.555], [5.829, 8.744, -14.185], [7.954, 3.372, -14.055], [6.045, 1.138, -13.204], [8.008, 10.464, -13.297], [7.373, 6.41, -13.048], [3.802, 2.762, -13.451], [2.068, 8.579, -12.872], [1.974, 5.015, -12.467], [2.005, 0.887, -12.288], [4.303, 10.29, -12.126], [4.48, 6.574, -12.255], [7.874, 3.067, -11.532], [4.953, 4.002, -10.843], [6.916, 9.841, -10.647], [0.92, 7.391, -10.452], [2.194, 2.924, -10.363], [6.367, 1.445, -10.124], [5.927, 6.884, -10.163], [4.006, 0.522, -10.038], [7.737, 5.183, -10.122], [1.756, 10.531, -9.789], [1.814, 8.236, -8.147], [5.866, 8.379, -8.12], [3.896, 9.965, -8.149], [6.084, 2.846, -7.936], [2.11, 3.025, -7.902], [4.14, 4.382, -8.085], [7.973, 9.891, -7.966], [0.04, 4.262, -7.91], [0.0, 0.0, -6.015], [6.015, 7.088, -6.015], [0.0, 5.671, -6.015], [6.015, 1.418, -6.015], [4.01, 0.0, -6.015], [2.005, 7.088, -6.015], [4.01, 5.671, -6.015], [2.005, 1.418, -6.015], [2.005, 2.835, -4.01], [0.0, 9.924, -4.01], [2.005, 8.506, -4.01], [0.0, 4.253, -4.01], [6.015, 2.835, -4.01], [4.01, 9.924, -4.01], [6.015, 8.506, -4.01], [4.01, 4.253, -4.01], [4.01, 5.671, -2.005], [2.005, 1.418, -2.005], [4.01, 11.341, -2.005], [2.005, 7.088, -2.005], [8.019, 5.671, -2.005], [6.015, 1.418, -2.005], [8.019, 11.341, -2.005], [6.015, 7.088, -2.005], [6.015, 8.506, 0.0], [4.01, 4.253, 0.0], [6.015, 2.835, 0.0], [4.01, 9.924, 0.0], [2.005, 8.506, 0.0], [0.0, 4.253, 0.0], [2.005, 2.835, 0.0], [0.0, 9.924, 0.0], [0.0, 0.0, 2.005], [6.015, 7.088, 2.005], [0.0, 5.671, 2.005], [6.015, 1.418, 2.005], [4.01, 0.0, 2.005], [2.005, 7.088, 2.005], [4.01, 5.671, 2.005], [2.005, 1.418, 2.005], [2.005, 2.835, 4.01], [0.0, 9.924, 4.01], [2.005, 8.506, 4.01], [0.0, 4.253, 4.01], [6.015, 2.835, 4.01], [4.01, 9.924, 4.01], [6.015, 8.506, 4.01], [4.01, 4.253, 4.01], [4.01, 5.671, 6.015], [2.005, 1.418, 6.015], [4.01, 0.0, 6.015], [2.005, 7.088, 6.015], [0.0, 5.671, 6.015], [6.015, 1.418, 6.015], [0.0, 0.0, 6.015], [6.015, 7.088, 6.015], [8.003, 9.935, 8.03], [0.027, 4.236, 8.016], [3.998, 9.895, 8.034], [4.0, 4.279, 8.052], [6.004, 2.877, 7.98], [6.004, 8.503, 7.979], [1.977, 8.509, 8.02], [2.038, 2.827, 8.022], [0.027, 11.466, 9.947], [4.065, 11.291, 10.035], [7.96, 5.595, 10.033], [5.981, 1.434, 9.935], [3.992, 5.654, 10.085], [6.001, 7.05, 9.963], [2.094, 1.421, 10.036], [1.969, 7.091, 10.179], [8.018, 10.185, 11.955], [6.143, 8.628, 11.794], [2.054, 8.913, 12.054], [7.906, 3.999, 12.013], [4.165, 10.068, 12.149], [5.893, 2.609, 12.058], [1.957, 2.58, 12.206], [4.013, 4.356, 12.287], [1.686, 5.963, 12.891], [7.336, 7.316, 13.556], [5.938, 1.149, 14.01], [7.338, 4.949, 14.332], [1.866, 1.434, 14.393], [2.3, 8.347, 14.579], [7.944, 10.577, 14.784], [4.817, 6.973, 14.623], [4.065, 3.167, 15.0], [3.892, 10.776, 15.029], [5.938, 9.036, 16.275], [0.394, 7.062, 16.386], [0.549, 3.112, 16.409], [5.933, 4.915, 16.435], [6.032, 1.722, 16.566], [0.477, 11.667, 17.562], [2.861, 4.85, 17.408], [3.226, 1.473, 17.691], [2.522, 8.953, 17.77], [4.994, 7.088, 18.189], [5.61, 10.916, 18.432], [5.327, 3.4, 18.838], [7.721, 5.275, 18.79], [7.777, 8.717, 18.928], [7.421, 1.545, 19.981], [1.955, 6.892, 19.924], [1.879, 10.819, 20.018], [1.884, 3.265, 19.83], [4.324, 5.182, 20.909], [4.379, 8.957, 20.382], [4.258, 1.302, 20.542], [6.662, 7.138, 21.166], [6.339, 10.956, 22.016], [7.144, 3.599, 22.153], [1.773, 4.934, 22.271], [0.848, 8.832, 22.129], [1.054, 1.421, 22.46]]}, "structure_relaxed_in_r2scan": {"lattice_angstrom": [[8.019, 0.0, 0.0], [0.0, 11.341, 0.0], [3.075, 1.771, 38.87]], "species": ["Au", "Y", "Y", "Au", "Au", "Au", "Y", "Y", "Au", "Y", "As", "Au", "As", "Y", "Y", "Y", "As", "As", "Ga", "Y", "Y", "As", "As", "As", "Ga", "Ga", "Ga", "Ga", "Ga", "Ga", "As", "Ga", "Ga", "As", "As", "As", "Ga", "As", "Ga", "As", "Ga", "As", "Ga", "As", "Ga", "As", "Ga", "As", "Ga", "As", "Ga", "As", "Ga", "As", "Ga", "As", "Ga", "As", "Ga", "As", "Ga", "As", "Ga", "As", "Ga", "As", "Ga", "As", "Ga", "As", "Ga", "As", "Ga", "As", "Ga", "As", "Ga", "As", "Ga", "As", "Ga", "As", "Ga", "As", "Ga", "As", "Ga", "As", "Ga", "As", "Ga", "As", "As", "As", "As", "As", "Ga", "Ga", "Ga", "Ga", "Ga", "Ga", "Ga", "As", "Ga", "As", "As", "As", "As", "Ga", "Ga", "As", "As", "Ga", "Ga", "As", "Y", "As", "As", "Ga", "As", "As", "Y", "Y", "Y", "Y", "As", "Y", "Y", "Au", "Au", "Au", "Au", "Au", "Au", "Y", "Y", "Y", "Au", "Au", "Au", "Y", "Y", "Y", "Au", "Au", "Au", "Y", "Y", "Y", "Au", "Au", "Au"], "cartesian_positions_angstrom": [[0.119, 9.056, -16.263], [0.694, 0.887, -15.744], [0.493, 6.15, -15.758], [2.439, 3.952, -15.423], [3.263, 6.899, -14.989], [3.545, 11.174, -14.709], [5.362, 4.807, -14.554], [5.864, 8.736, -14.159], [7.963, 3.36, -14.074], [6.037, 1.173, -13.166], [8.016, 10.524, -13.32], [7.376, 6.437, -13.028], [3.796, 2.783, -13.427], [2.059, 8.592, -12.913], [1.976, 5.025, -12.544], [2.045, 0.885, -12.242], [4.328, 10.263, -12.16], [4.476, 6.572, -12.268], [7.805, 3.179, -11.551], [4.9, 4.027, -10.82], [6.971, 9.89, -10.672], [0.967, 7.421, -10.464], [2.107, 2.993, -10.428], [6.341, 1.477, -10.098], [5.888, 6.938, -10.212], [4.052, 0.459, -10.056], [7.728, 5.262, -10.105], [1.766, 10.618, -9.775], [1.865, 8.237, -8.171], [5.871, 8.394, -8.114], [3.898, 9.94, -8.12], [6.082, 2.846, -7.941], [2.105, 3.025, -7.946], [4.137, 4.383, -8.064], [7.979, 9.865, -7.953], [0.03, 4.269, -7.902], [0.0, 0.0, -6.015], [6.015, 7.088, -6.015], [0.0, 5.671, -6.015], [6.015, 1.418, -6.015], [4.01, 0.0, -6.015], [2.005, 7.088, -6.015], [4.01, 5.671, -6.015], [2.005, 1.418, -6.015], [2.005, 2.835, -4.01], [0.0, 9.924, -4.01], [2.005, 8.506, -4.01], [0.0, 4.253, -4.01], [6.015, 2.835, -4.01], [4.01, 9.924, -4.01], [6.015, 8.506, -4.01], [4.01, 4.253, -4.01], [4.01, 5.671, -2.005], [2.005, 1.418, -2.005], [4.01, 11.341, -2.005], [2.005, 7.088, -2.005], [8.019, 5.671, -2.005], [6.015, 1.418, -2.005], [8.019, 11.341, -2.005], [6.015, 7.088, -2.005], [6.015, 8.506, 0.0], [4.01, 4.253, 0.0], [6.015, 2.835, 0.0], [4.01, 9.924, 0.0], [2.005, 8.506, 0.0], [0.0, 4.253, 0.0], [2.005, 2.835, 0.0], [0.0, 9.924, 0.0], [0.0, 0.0, 2.005], [6.015, 7.088, 2.005], [0.0, 5.671, 2.005], [6.015, 1.418, 2.005], [4.01, 0.0, 2.005], [2.005, 7.088, 2.005], [4.01, 5.671, 2.005], [2.005, 1.418, 2.005], [2.005, 2.835, 4.01], [0.0, 9.924, 4.01], [2.005, 8.506, 4.01], [0.0, 4.253, 4.01], [6.015, 2.835, 4.01], [4.01, 9.924, 4.01], [6.015, 8.506, 4.01], [4.01, 4.253, 4.01], [4.01, 5.671, 6.015], [2.005, 1.418, 6.015], [4.01, 0.0, 6.015], [2.005, 7.088, 6.015], [0.0, 5.671, 6.015], [6.015, 1.418, 6.015], [0.0, 0.0, 6.015], [6.015, 7.088, 6.015], [8.002, 9.937, 8.028], [0.028, 4.239, 8.001], [3.996, 9.898, 8.023], [3.999, 4.285, 8.041], [6.004, 2.882, 7.988], [5.999, 8.495, 7.998], [1.978, 8.504, 8.038], [2.04, 2.828, 8.03], [0.02, 11.476, 9.954], [4.067, 11.296, 10.032], [7.946, 5.59, 10.033], [5.977, 1.453, 9.936], [3.968, 5.645, 10.103], [5.979, 7.045, 9.971], [2.094, 1.423, 10.025], [1.95, 7.085, 10.157], [8.01, 10.175, 11.939], [6.14, 8.62, 11.813], [2.052, 8.926, 12.026], [7.929, 3.98, 11.957], [4.163, 10.07, 12.127], [5.89, 2.614, 12.085], [1.985, 2.601, 12.189], [3.991, 4.33, 12.29], [1.66, 5.97, 12.897], [7.264, 7.261, 13.557], [5.929, 1.148, 14.013], [7.26, 4.902, 14.288], [1.868, 1.46, 14.366], [2.296, 8.364, 14.54], [7.949, 10.615, 14.779], [4.794, 6.929, 14.713], [4.078, 3.138, 15.092], [3.888, 10.776, 15.04], [5.974, 9.033, 16.29], [0.388, 7.088, 16.374], [0.557, 3.17, 16.406], [5.97, 4.917, 16.472], [6.07, 1.709, 16.607], [0.545, 11.697, 17.502], [2.872, 4.901, 17.374], [3.258, 1.491, 17.686], [2.535, 8.959, 17.809], [5.019, 7.096, 18.219], [5.598, 10.904, 18.427], [5.328, 3.4, 18.847], [7.752, 5.302, 18.765], [7.776, 8.693, 18.929], [7.41, 1.535, 19.953], [1.959, 6.88, 19.92], [1.865, 10.832, 19.98], [1.913, 3.298, 19.803], [4.329, 5.182, 20.92], [4.358, 8.988, 20.412], [4.239, 1.264, 20.538], [6.681, 7.153, 21.197], [6.348, 10.987, 22.033], [7.194, 3.599, 22.139], [1.798, 4.915, 22.282], [0.83, 8.857, 22.132], [1.024, 1.357, 22.381]]}}, {"contact_face": "(110)", "contact_strains_percent": [-3.1, -3.1], "area_angstrom2": 68.2, "formula": "As40Au24Ga35Y27", "electron_barrier_eV": 0.17, "hole_barrier_eV": 1.06, "interface_energy_J_per_m2": -0.35, "rough_electron_barriers_at_the_semiconductors_upper_and_lower_faces_from_the_field_in_its_middle_eV": [-0.24, 0.58], "k_mesh": [4, 4, 1], "largest_force_eV_per_angstrom": 0.067, "relaxation_settled": true, "thickest_mixed_layer_angstrom": 3.2, "contact_atoms": 51, "contact_atoms_over_3.6_angstrom_from_the_semiconductors": 28, "structure_from_the_learned_potential": {"lattice_angstrom": [[4.01, 5.671, 0.0], [-8.019, 5.671, 0.0], [-2.884, -0.344, 42.676]], "species": ["Au", "Y", "Au", "Au", "Y", "Au", "Y", "Y", "As", "Au", "Au", "Au", "Au", "Y", "Y", "Ga", "Y", "Y", "Y", "As", "As", "As", "As", "As", "As", "Ga", "Ga", "Ga", "Ga", "Ga", "Ga", "As", "As", "As", "Ga", "As", "Ga", "As", "Ga", "As", "Ga", "As", "Ga", "As", "Ga", "As", "Ga", "As", "Ga", "As", "Ga", "As", "Ga", "As", "Ga", "As", "Ga", "As", "Ga", "As", "Ga", "As", "Ga", "As", "Ga", "As", "Ga", "As", "Ga", "As", "Ga", "As", "Ga", "As", "Ga", "As", "As", "As", "As", "Ga", "Ga", "Ga", "Ga", "Ga", "Ga", "As", "As", "As", "Y", "As", "As", "Y", "Y", "As", "Y", "Ga", "Y", "Y", "Au", "Au", "Au", "Au", "Y", "Y", "Y", "Au", "Au", "Au", "Y", "Au", "Y", "Y", "Y", "Y", "Au", "Au", "Au", "Au", "Y", "Y", "Y", "Y", "Au", "Au", "Au", "Au"], "cartesian_positions_angstrom": [[2.645, 6.924, -17.766], [-6.28, 6.985, -17.353], [-3.247, 6.952, -17.684], [-1.25, 9.748, -17.581], [-2.338, 4.195, -16.982], [0.835, 4.289, -17.887], [-0.295, 6.967, -16.678], [-4.227, 9.679, -17.11], [-4.041, 11.835, -15.337], [0.072, 3.307, -15.474], [-2.571, 7.267, -14.839], [-5.416, 7.758, -14.625], [1.592, 7.869, -14.572], [-5.795, 4.525, -14.379], [1.925, 4.884, -13.968], [-1.948, 4.842, -13.782], [0.085, 1.818, -12.628], [-3.929, 7.527, -12.202], [-0.126, 7.46, -12.364], [-3.827, 10.321, -12.228], [-0.068, 4.59, -12.067], [-3.998, 4.624, -12.221], [2.009, 7.147, -10.189], [-6.012, 7.17, -10.129], [-2.007, 7.124, -10.041], [-3.988, 11.303, -9.998], [0.006, 5.64, -9.867], [-4.029, 5.58, -9.923], [-1.994, 2.762, -8.092], [-5.996, 8.471, -8.055], [-2.025, 8.494, -8.023], [-4.013, 9.912, -8.006], [-4.0, 4.182, -7.974], [0.003, 4.19, -7.964], [-4.01, 5.671, -6.015], [-2.005, 7.088, -6.015], [0.0, 0.0, -6.015], [-6.015, 7.088, -6.015], [0.0, 5.671, -6.015], [-2.005, 1.418, -6.015], [-2.005, 8.506, -4.01], [-4.01, 4.253, -4.01], [2.005, 2.835, -4.01], [-4.01, 9.924, -4.01], [-2.005, 2.835, -4.01], [0.0, 4.253, -4.01], [-4.01, 5.671, -2.005], [-2.005, 7.088, -2.005], [0.0, 0.0, -2.005], [-6.015, 7.088, -2.005], [0.0, 5.671, -2.005], [-2.005, 1.418, -2.005], [-2.005, 8.506, 0.0], [-4.01, 4.253, 0.0], [2.005, 2.835, 0.0], [-4.01, 9.924, 0.0], [-2.005, 2.835, 0.0], [0.0, 4.253, 0.0], [-4.01, 5.671, 2.005], [-2.005, 7.088, 2.005], [0.0, 0.0, 2.005], [-6.015, 7.088, 2.005], [0.0, 5.671, 2.005], [-2.005, 1.418, 2.005], [-2.005, 8.506, 4.01], [-4.01, 4.253, 4.01], [2.005, 2.835, 4.01], [-4.01, 9.924, 4.01], [-2.005, 2.835, 4.01], [0.0, 4.253, 4.01], [-4.01, 5.671, 6.015], [-2.005, 7.088, 6.015], [0.0, 0.0, 6.015], [-6.015, 7.088, 6.015], [0.0, 5.671, 6.015], [-2.005, 1.418, 6.015], [0.021, 4.215, 8.018], [-3.986, 4.218, 7.992], [-4.067, 9.915, 8.068], [-2.024, 8.481, 7.968], [-1.971, 2.781, 8.06], [-6.03, 8.408, 8.069], [-3.826, 5.749, 9.871], [0.105, 5.594, 10.005], [3.572, 5.645, 10.1], [-1.89, 7.139, 10.092], [-5.976, 7.152, 10.181], [1.882, 7.326, 10.242], [-2.128, 9.923, 10.676], [-3.803, 4.474, 12.117], [0.031, 4.526, 12.197], [0.082, 1.734, 12.49], [-3.927, 7.344, 12.441], [-4.13, 10.194, 12.557], [-0.126, 7.323, 12.669], [-1.923, 4.707, 13.896], [1.678, 4.68, 14.495], [-5.465, 4.482, 14.489], [-2.145, 2.052, 14.629], [-2.379, 7.259, 14.902], [-5.465, 7.614, 14.754], [-3.858, 11.751, 15.139], [-3.913, 9.314, 16.945], [-0.196, 6.889, 16.844], [-1.947, 3.867, 16.894], [-3.174, 6.542, 17.651], [1.031, 4.051, 17.48], [2.763, 6.614, 17.611], [-6.222, 6.764, 17.376], [-0.978, 9.656, 17.572], [-0.106, 2.432, 20.034], [-4.155, 5.277, 20.133], [1.837, 5.312, 20.06], [-2.054, 8.044, 20.056], [-1.103, 5.246, 19.405], [-5.04, 8.24, 19.586], [0.914, 8.189, 19.447], [-3.195, 10.793, 19.579], [-7.153, 5.182, 22.564], [-3.181, 2.421, 22.526], [-5.112, 8.027, 22.556], [-1.151, 5.274, 22.414], [-0.093, 2.45, 22.989], [-4.127, 5.263, 23.181], [1.804, 5.142, 23.054], [-2.186, 8.029, 23.208]]}, "structure_relaxed_in_r2scan": {"lattice_angstrom": [[4.01, 5.671, 0.0], [-8.019, 5.671, 0.0], [-2.893, -0.276, 42.647]], "species": ["Au", "Y", "Au", "Au", "Y", "Au", "Y", "Y", "As", "Au", "Au", "Au", "Au", "Y", "Y", "Ga", "Y", "Y", "Y", "As", "As", "As", "As", "As", "As", "Ga", "Ga", "Ga", "Ga", "Ga", "Ga", "As", "As", "As", "Ga", "As", "Ga", "As", "Ga", "As", "Ga", "As", "Ga", "As", "Ga", "As", "Ga", "As", "Ga", "As", "Ga", "As", "Ga", "As", "Ga", "As", "Ga", "As", "Ga", "As", "Ga", "As", "Ga", "As", "Ga", "As", "Ga", "As", "Ga", "As", "Ga", "As", "Ga", "As", "Ga", "As", "As", "As", "As", "Ga", "Ga", "Ga", "Ga", "Ga", "Ga", "As", "As", "As", "Y", "As", "As", "Y", "Y", "As", "Y", "Ga", "Y", "Y", "Au", "Au", "Au", "Au", "Y", "Y", "Y", "Au", "Au", "Au", "Y", "Au", "Y", "Y", "Y", "Y", "Au", "Au", "Au", "Au", "Y", "Y", "Y", "Y", "Au", "Au", "Au", "Au"], "cartesian_positions_angstrom": [[2.634, 6.915, -17.731], [-6.274, 6.949, -17.363], [-3.252, 6.933, -17.703], [-1.248, 9.692, -17.557], [-2.371, 4.158, -16.988], [0.849, 4.223, -17.875], [-0.28, 6.903, -16.664], [-4.214, 9.655, -17.092], [-4.073, 11.884, -15.355], [0.028, 3.37, -15.418], [-2.545, 7.355, -14.859], [-5.448, 7.776, -14.638], [1.58, 7.858, -14.572], [-5.826, 4.587, -14.352], [1.963, 4.89, -13.935], [-1.928, 4.905, -13.846], [0.094, 1.821, -12.66], [-3.931, 7.539, -12.239], [-0.155, 7.467, -12.39], [-3.809, 10.324, -12.167], [-0.101, 4.591, -12.065], [-3.968, 4.616, -12.226], [2.017, 7.157, -10.175], [-6.008, 7.162, -10.111], [-2.012, 7.123, -10.026], [-3.996, 11.328, -9.968], [0.013, 5.656, -9.874], [-4.025, 5.582, -9.93], [-1.993, 2.769, -8.098], [-5.997, 8.477, -8.061], [-2.026, 8.5, -8.03], [-4.014, 9.918, -7.985], [-4.0, 4.19, -7.967], [0.003, 4.199, -7.957], [-4.01, 5.671, -6.015], [-2.005, 7.088, -6.015], [0.0, 0.0, -6.015], [-6.015, 7.088, -6.015], [0.0, 5.671, -6.015], [-2.005, 1.418, -6.015], [-2.005, 8.506, -4.01], [-4.01, 4.253, -4.01], [2.005, 2.835, -4.01], [-4.01, 9.924, -4.01], [-2.005, 2.835, -4.01], [0.0, 4.253, -4.01], [-4.01, 5.671, -2.005], [-2.005, 7.088, -2.005], [0.0, 0.0, -2.005], [-6.015, 7.088, -2.005], [0.0, 5.671, -2.005], [-2.005, 1.418, -2.005], [-2.005, 8.506, 0.0], [-4.01, 4.253, 0.0], [2.005, 2.835, 0.0], [-4.01, 9.924, 0.0], [-2.005, 2.835, 0.0], [0.0, 4.253, 0.0], [-4.01, 5.671, 2.005], [-2.005, 7.088, 2.005], [0.0, 0.0, 2.005], [-6.015, 7.088, 2.005], [0.0, 5.671, 2.005], [-2.005, 1.418, 2.005], [-2.005, 8.506, 4.01], [-4.01, 4.253, 4.01], [2.005, 2.835, 4.01], [-4.01, 9.924, 4.01], [-2.005, 2.835, 4.01], [0.0, 4.253, 4.01], [-4.01, 5.671, 6.015], [-2.005, 7.088, 6.015], [0.0, 0.0, 6.015], [-6.015, 7.088, 6.015], [0.0, 5.671, 6.015], [-2.005, 1.418, 6.015], [0.017, 4.214, 8.005], [-3.984, 4.236, 7.99], [-4.047, 9.91, 8.028], [-2.01, 8.481, 7.974], [-1.984, 2.778, 8.085], [-6.016, 8.411, 8.084], [-3.823, 5.776, 9.871], [0.088, 5.597, 10.002], [3.485, 5.557, 10.121], [-1.881, 7.171, 10.083], [-5.956, 7.18, 10.192], [1.888, 7.316, 10.26], [-2.127, 9.974, 10.688], [-3.767, 4.458, 12.103], [0.002, 4.528, 12.186], [0.16, 1.746, 12.504], [-3.927, 7.364, 12.431], [-4.163, 10.2, 12.552], [-0.105, 7.346, 12.659], [-1.902, 4.741, 13.913], [1.665, 4.725, 14.504], [-5.474, 4.512, 14.481], [-2.14, 2.064, 14.631], [-2.38, 7.316, 14.884], [-5.497, 7.653, 14.719], [-3.891, 11.762, 15.163], [-3.913, 9.318, 16.92], [-0.209, 6.913, 16.811], [-1.949, 3.872, 16.89], [-3.162, 6.554, 17.666], [1.03, 4.086, 17.461], [2.748, 6.591, 17.635], [-6.223, 6.78, 17.35], [-0.949, 9.682, 17.558], [-0.103, 2.43, 20.021], [-4.169, 5.285, 20.107], [1.825, 5.307, 20.066], [-2.056, 8.037, 20.042], [-1.109, 5.229, 19.402], [-5.053, 8.248, 19.565], [0.903, 8.193, 19.434], [-3.194, 10.787, 19.567], [-7.16, 5.186, 22.549], [-3.176, 2.431, 22.496], [-5.107, 8.041, 22.536], [-1.156, 5.288, 22.41], [-0.087, 2.463, 22.964], [-4.14, 5.262, 23.155], [1.797, 5.16, 23.042], [-2.172, 8.033, 23.17]]}}], "notes_on_the_results": {"notes": ["in cells 1 and 2 the two interfaces together are rich in the semiconductor's anions, as the search could choose among a face's endings and add atoms; a real contact with fewer to draw on could have another barrier", "at electron barriers under 0.23 eV the Fermi level is inside r²SCAN's own conduction band, whose electrons may hold the barrier up", "in all of its cells the two crystals have mixed, so the interface isn't abrupt: the barrier there is that of the mixed layer found, and not of the contact's own crystal and face, and the interface energy includes the heat of that reaction, as far as this thin cell and short search let it go", "the search could add or remove atoms at the chemical potentials given, as if from a reservoir, and the interface energy includes what that gained; had the two crystals been their only source, with pure elements left over, the same cells would give 0.30 J/m², or less if those elements reacted in turn", "the calculated gap is 0.2 to 0.4 eV narrower than the measured one"]}, "run_times": ["structure search with the learned potential PET-MAD, 2 runs (126 to 153 atoms): 529 to 559 s each on 16 vCPUs (AMD EPYC).", "r²SCAN relaxation in our DFT code, 2 runs (126 to 153 atoms): 170 to 246 s each on 16 vCPUs (AMD EPYC, Intel Xeon).", "r²SCAN single point in our DFT code (153 atoms): 202 s on 60 vCPUs (AMD EPYC).", "r²SCAN single point in our DFT code (126 atoms): 484 s on 16 vCPUs (Intel Xeon)."]}